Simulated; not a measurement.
{"material": "amorphous Ta₀.₉Sn₀.₁O₂.₄₅ on 4H-SiC", "family": "amorphous insulators on GaN and silicon carbide", "design": {"channel": "4H-SiC", "host": "Ta", "guest": "Sn", "share": 0.1, "nitrogen": 0}, "what": "one periodic stack of amorphous Ta₀.₉Sn₀.₁O₂.₄₅ and 4H-SiC(0001), with two interfaces", "formula": "Sn3Ta24C120H24O78Si120", "method": "Quenched from the melt with the learned potential PET-MAD, and partly relaxed in r²SCAN with the channel's inner planes held. The barriers use this stack's line-up, HSE06 edges for the channel, and dielectric-dependent PBE0 edges for the vibrating glass. The channel is two mirrored halves, whose backs are capped with hydrogen and face each other across a gap.", "check_against_measurements": {"summary": "Barriers for holes were compared with 18 photoemission values from three groups, mostly of simple oxides on GaN. A change of insulator within one group's values was 0.63 eV off, against 1.03 eV for predicting no change, but among the metal oxides alone it was hardly better than predicting no change. Barriers for electrons failed the same check (1.6 eV off, no better than no change), and oxynitrides, the interface's own dipole and the other properties are unchecked.", "properties": {"barrier for holes": {"bar": "missed, with an error in a change of 0.63 eV, where 0.5 was allowed and predicting no change gives 1.03", "least_change_taken_as_resolved": "0.65 eV"}}, "failed": {"barrier for electrons": "an error in a change of 1.63 eV, against a bar of 0.50 and 1.60 for predicting no change"}}, "known_limit": "Against 12 measured cases on GaN and SiC, ten of this method's conduction edges were within about 0.8 eV, as often high as low. MgO's was about 3 eV too low, and that of an oxide of Al and Ti 1.5 eV too high. So a change in the barrier for electrons between insulators was no better than predicting none.", "caveats": ["By our own rule, a cell is partly crystallised if its cations' strongest Bragg peak is over half a perfect crystal's. Glassy ones have 0.15 to 0.4 of it, and some lie between.", "The hybrid's gaps of these glasses can miss those of real films by about 2 eV either way. Silica's is 9.9 eV against a measured 8.9 (Afanas'ev and Stesmans, 2000), and MgO's barriers on GaN are 2.3 eV for holes and 0.1 for electrons, against a measured 1.2 and 2.8 (Supardan and colleagues, 2019)."], "quench_ps": 13.8, "partly_crystallised": false, "strongest_bragg_peak_of_the_cations": 0.359, "barriers_ev": {"electrons": 0.299, "holes": 2.219}, "r2scan_gap_at_one_k_point_ev": 1.527, "largest_force_left_ev_angstrom": 0.237, "structure_from_learned_potential": {"lattice_angstrom": [[9.228, 5.328, 0.0], [-9.228, 5.328, 0.0], [0.0, 0.0, 45.609]], "sites_fractional": [["Si", 0.0012, 0.5045, 0.6008], ["Si", 0.1656, 0.8377, 0.6031], ["Si", 0.0021, 0.0055, 0.6011], ["Si", 0.1644, 0.3341, 0.6016], ["Si", 0.3363, 0.6735, 0.601], ["Si", 0.3307, 0.1703, 0.6029], ["Si", 0.5013, 0.5051, 0.6018], ["Si", 0.6633, 0.8362, 0.6], ["Si", 0.5012, 0.0027, 0.6004], ["Si", 0.666, 0.3372, 0.6006], ["Si", 0.8302, 0.6719, 0.6009], ["Si", 0.8332, 0.1716, 0.6017], ["C", 0.1672, 0.6717, 0.5877], ["C", 0.3325, 0.0035, 0.5882], ["C", 0.1678, 0.1706, 0.5864], ["C", 0.3325, 0.5025, 0.588], ["C", 0.4997, 0.8373, 0.5853], ["C", 0.4987, 0.336, 0.5878], ["C", 0.6646, 0.67, 0.586], ["C", 0.833, 0.0042, 0.5877], ["C", 0.6672, 0.1707, 0.5867], ["C", 0.8334, 0.5045, 0.5871], ["C", 0.0002, 0.8366, 0.5875], ["C", 0.9997, 0.3365, 0.5869], ["Si", 0.1668, 0.6679, 0.5463], ["Si", 0.3327, 0.0005, 0.5465], ["Si", 0.1672, 0.1674, 0.5459], ["Si", 0.3332, 0.5003, 0.5464], ["Si", 0.4999, 0.8338, 0.5452], ["Si", 0.4993, 0.3335, 0.5463], ["Si", 0.6661, 0.667, 0.5456], ["Si", 0.8334, 0.0009, 0.5462], ["Si", 0.6669, 0.1673, 0.5458], ["Si", 0.8332, 0.5008, 0.546], ["Si", 0.0003, 0.8339, 0.5463], ["Si", 0.9999, 0.3336, 0.546], ["C", 0.1667, 0.5, 0.532], ["C", 0.3333, 0.8333, 0.532], ["C", 0.1667, 1.0, 0.532], ["C", 0.3333, 0.3333, 0.532], ["C", 0.5, 0.6667, 0.532], ["C", 0.5, 0.1667, 0.532], ["C", 0.6667, 0.5, 0.532], ["C", 0.8333, 0.8333, 0.532], ["C", 0.6667, 1.0, 0.532], ["C", 0.8333, 0.3333, 0.532], ["C", 0.0, 0.6667, 0.532], ["C", 0.0, 0.1667, 0.532], ["Si", 0.1667, 0.5, 0.4904], ["Si", 0.3333, 0.8333, 0.4904], ["Si", 0.1667, 1.0, 0.4904], ["Si", 0.3333, 0.3333, 0.4904], ["Si", 0.5, 0.6667, 0.4904], ["Si", 0.5, 0.1667, 0.4904], ["Si", 0.6667, 0.5, 0.4904], ["Si", 0.8333, 0.8333, 0.4904], ["Si", 0.6667, 1.0, 0.4904], ["Si", 0.8333, 0.3333, 0.4904], ["Si", 0.0, 0.6667, 0.4904], ["Si", 0.0, 0.1667, 0.4904], ["C", 0.1667, 0.6667, 0.4766], ["C", 0.3333, 0.0, 0.4766], ["C", 0.1667, 0.1667, 0.4766], ["C", 0.3333, 0.5, 0.4766], ["C", 0.5, 0.8333, 0.4766], ["C", 0.5, 0.3333, 0.4766], ["C", 0.6667, 0.6667, 0.4766], ["C", 0.8333, 0.0, 0.4766], ["C", 0.6667, 0.1667, 0.4766], ["C", 0.8333, 0.5, 0.4766], ["C", 0.0, 0.8333, 0.4766], ["C", 0.0, 0.3333, 0.4766], ["Si", 0.1667, 0.6667, 0.4352], ["Si", 0.3333, 0.0, 0.4352], ["Si", 0.1667, 0.1667, 0.4352], ["Si", 0.3333, 0.5, 0.4352], ["Si", 0.5, 0.8333, 0.4352], ["Si", 0.5, 0.3333, 0.4352], ["Si", 0.6667, 0.6667, 0.4352], ["Si", 0.8333, 0.0, 0.4352], ["Si", 0.6667, 0.1667, 0.4352], ["Si", 0.8333, 0.5, 0.4352], ["Si", 0.0, 0.8333, 0.4352], ["Si", 0.0, 0.3333, 0.4352], ["C", 1.0, 0.5, 0.4216], ["C", 0.1667, 0.8333, 0.4216], ["C", 0.0, 0.0, 0.4216], ["C", 0.1667, 0.3333, 0.4216], ["C", 0.3333, 0.6667, 0.4216], ["C", 0.3333, 0.1667, 0.4216], ["C", 0.5, 0.5, 0.4216], ["C", 0.6667, 0.8333, 0.4216], ["C", 0.5, 1.0, 0.4216], ["C", 0.6667, 0.3333, 0.4216], ["C", 0.8333, 0.6667, 0.4216], ["C", 0.8333, 0.1667, 0.4216], ["Si", 1.0, 0.5, 0.38], ["Si", 0.1667, 0.8333, 0.38], ["Si", 0.0, 0.0, 0.38], ["Si", 0.1667, 0.3333, 0.38], ["Si", 0.3333, 0.6667, 0.38], ["Si", 0.3333, 0.1667, 0.38], ["Si", 0.5, 0.5, 0.38], ["Si", 0.6667, 0.8333, 0.38], ["Si", 0.5, 1.0, 0.38], ["Si", 0.6667, 0.3333, 0.38], ["Si", 0.8333, 0.6667, 0.38], ["Si", 0.8333, 0.1667, 0.38], ["C", 0.1667, 0.6667, 0.3662], ["C", 0.3333, 0.0, 0.3662], ["C", 0.1667, 0.1667, 0.3662], ["C", 0.3333, 0.5, 0.3662], ["C", 0.5, 0.8333, 0.3662], ["C", 0.5, 0.3333, 0.3662], ["C", 0.6667, 0.6667, 0.3662], ["C", 0.8333, 0.0, 0.3662], ["C", 0.6667, 0.1667, 0.3662], ["C", 0.8333, 0.5, 0.3662], ["C", 0.0, 0.8333, 0.3662], ["C", 0.0, 0.3333, 0.3662], ["H", 0.1667, 0.6667, 0.3427], ["H", 0.3333, 0.0, 0.3427], ["H", 0.1667, 0.1667, 0.3427], ["H", 0.3333, 0.5, 0.3427], ["H", 0.5, 0.8333, 0.3427], ["H", 0.5, 0.3333, 0.3427], ["H", 0.6667, 0.6667, 0.3427], ["H", 0.8333, 0.0, 0.3427], ["H", 0.6667, 0.1667, 0.3427], ["H", 0.8333, 0.5, 0.3427], ["H", 0.0, 0.8333, 0.3427], ["H", 0.0, 0.3333, 0.3427], ["Si", 0.0036, 0.501, 0.9994], ["Si", 0.1723, 0.8375, 0.9999], ["Si", 0.0025, 0.0014, 0.0009], ["Si", 0.1656, 0.3299, 0.0003], ["Si", 0.3365, 0.6709, 0.9989], ["Si", 0.3334, 0.166, 0.0008], ["Si", 0.5054, 0.5007, 0.9986], ["Si", 0.6732, 0.8343, 0.9994], ["Si", 0.5032, 0.0005, 0.9998], ["Si", 0.668, 0.3337, 0.9993], ["Si", 0.8346, 0.6673, 0.9994], ["Si", 0.8405, 0.168, 0.9995], ["C", 0.1691, 0.6686, 0.0134], ["C", 0.3375, 0.0014, 0.0146], ["C", 0.1677, 0.166, 0.015], ["C", 0.3361, 0.5011, 0.0117], ["C", 0.505, 0.8343, 0.0133], ["C", 0.5015, 0.3334, 0.0136], ["C", 0.669, 0.6666, 0.0139], ["C", 0.8363, 0.0007, 0.0143], ["C", 0.6708, 0.168, 0.0125], ["C", 0.8355, 0.5009, 0.013], ["C", 0.0022, 0.8331, 0.0133], ["C", 0.0025, 0.3358, 0.0143], ["Si", 0.167, 0.667, 0.0548], ["Si", 0.334, 0.0002, 0.0553], ["Si", 0.1666, 0.1664, 0.0556], ["Si", 0.3341, 0.5005, 0.0542], ["Si", 0.501, 0.8334, 0.0547], ["Si", 0.5003, 0.3335, 0.0549], ["Si", 0.6669, 0.6666, 0.055], ["Si", 0.8337, 0.0001, 0.0552], ["Si", 0.6674, 0.167, 0.0545], ["Si", 0.8337, 0.5002, 0.0547], ["Si", 0.0002, 0.833, 0.0549], ["Si", 0.0003, 0.3338, 0.0552], ["C", 0.1667, 0.5, 0.0689], ["C", 0.3333, 0.8333, 0.0689], ["C", 0.1667, 1.0, 0.0689], ["C", 0.3333, 0.3333, 0.0689], ["C", 0.5, 0.6667, 0.0689], ["C", 0.5, 0.1667, 0.0689], ["C", 0.6667, 0.5, 0.0689], ["C", 0.8333, 0.8333, 0.0689], ["C", 0.6667, 1.0, 0.0689], ["C", 0.8333, 0.3333, 0.0689], ["C", 0.0, 0.6667, 0.0689], ["C", 0.0, 0.1667, 0.0689], ["Si", 0.1667, 0.5, 0.1104], ["Si", 0.3333, 0.8333, 0.1104], ["Si", 0.1667, 1.0, 0.1104], ["Si", 0.3333, 0.3333, 0.1104], ["Si", 0.5, 0.6667, 0.1104], ["Si", 0.5, 0.1667, 0.1104], ["Si", 0.6667, 0.5, 0.1104], ["Si", 0.8333, 0.8333, 0.1104], ["Si", 0.6667, 1.0, 0.1104], ["Si", 0.8333, 0.3333, 0.1104], ["Si", 0.0, 0.6667, 0.1104], ["Si", 0.0, 0.1667, 0.1104], ["C", 0.1667, 0.6667, 0.1242], ["C", 0.3333, 0.0, 0.1242], ["C", 0.1667, 0.1667, 0.1242], ["C", 0.3333, 0.5, 0.1242], ["C", 0.5, 0.8333, 0.1242], ["C", 0.5, 0.3333, 0.1242], ["C", 0.6667, 0.6667, 0.1242], ["C", 0.8333, 0.0, 0.1242], ["C", 0.6667, 0.1667, 0.1242], ["C", 0.8333, 0.5, 0.1242], ["C", 0.0, 0.8333, 0.1242], ["C", 0.0, 0.3333, 0.1242], ["Si", 0.1667, 0.6667, 0.1656], ["Si", 0.3333, 0.0, 0.1656], ["Si", 0.1667, 0.1667, 0.1656], ["Si", 0.3333, 0.5, 0.1656], ["Si", 0.5, 0.8333, 0.1656], ["Si", 0.5, 0.3333, 0.1656], ["Si", 0.6667, 0.6667, 0.1656], ["Si", 0.8333, 0.0, 0.1656], ["Si", 0.6667, 0.1667, 0.1656], ["Si", 0.8333, 0.5, 0.1656], ["Si", 0.0, 0.8333, 0.1656], ["Si", 0.0, 0.3333, 0.1656], ["C", 1.0, 0.5, 0.1793], ["C", 0.1667, 0.8333, 0.1793], ["C", 0.0, 0.0, 0.1793], ["C", 0.1667, 0.3333, 0.1793], ["C", 0.3333, 0.6667, 0.1793], ["C", 0.3333, 0.1667, 0.1793], ["C", 0.5, 0.5, 0.1793], ["C", 0.6667, 0.8333, 0.1793], ["C", 0.5, 1.0, 0.1793], ["C", 0.6667, 0.3333, 0.1793], ["C", 0.8333, 0.6667, 0.1793], ["C", 0.8333, 0.1667, 0.1793], ["Si", 1.0, 0.5, 0.2208], ["Si", 0.1667, 0.8333, 0.2208], ["Si", 0.0, 0.0, 0.2208], ["Si", 0.1667, 0.3333, 0.2208], ["Si", 0.3333, 0.6667, 0.2208], ["Si", 0.3333, 0.1667, 0.2208], ["Si", 0.5, 0.5, 0.2208], ["Si", 0.6667, 0.8333, 0.2208], ["Si", 0.5, 1.0, 0.2208], ["Si", 0.6667, 0.3333, 0.2208], ["Si", 0.8333, 0.6667, 0.2208], ["Si", 0.8333, 0.1667, 0.2208], ["C", 0.1667, 0.6667, 0.2347], ["C", 0.3333, 0.0, 0.2347], ["C", 0.1667, 0.1667, 0.2347], ["C", 0.3333, 0.5, 0.2347], ["C", 0.5, 0.8333, 0.2347], ["C", 0.5, 0.3333, 0.2347], ["C", 0.6667, 0.6667, 0.2347], ["C", 0.8333, 0.0, 0.2347], ["C", 0.6667, 0.1667, 0.2347], ["C", 0.8333, 0.5, 0.2347], ["C", 0.0, 0.8333, 0.2347], ["C", 0.0, 0.3333, 0.2347], ["H", 0.1667, 0.6667, 0.2581], ["H", 0.3333, 0.0, 0.2581], ["H", 0.1667, 0.1667, 0.2581], ["H", 0.3333, 0.5, 0.2581], ["H", 0.5, 0.8333, 0.2581], ["H", 0.5, 0.3333, 0.2581], ["H", 0.6667, 0.6667, 0.2581], ["H", 0.8333, 0.0, 0.2581], ["H", 0.6667, 0.1667, 0.2581], ["H", 0.8333, 0.5, 0.2581], ["H", 0.0, 0.8333, 0.2581], ["H", 0.0, 0.3333, 0.2581], ["Ta", 0.9131, 0.9523, 0.7139], ["O", 0.8126, 0.6788, 0.6358], ["O", 0.8712, 0.2732, 0.9136], ["O", 0.1604, 0.8417, 0.6388], ["O", 0.0315, 0.6928, 0.8204], ["Ta", 0.1511, 0.8352, 0.6816], ["O", 0.8135, 0.8487, 0.6801], ["O", 0.1894, 0.8566, 0.9642], ["O", 0.0124, 0.8628, 0.9204], ["Ta", 0.136, 0.1744, 0.6656], ["O", 0.3254, 0.9951, 0.9169], ["O", 0.3431, 0.8816, 0.8561], ["O", 0.3009, 0.2978, 0.6869], ["O", 0.9065, 0.2586, 0.8514], ["O", 0.1096, 0.9891, 0.6873], ["O", 0.7371, 0.4381, 0.8608], ["O", 0.2158, 0.8818, 0.7242], ["O", 0.1476, 0.1601, 0.9173], ["O", 0.6729, 0.4349, 0.7435], ["O", 0.03, 0.0558, 0.7489], ["O", 0.5972, 0.0203, 0.6918], ["O", 0.9894, 0.663, 0.6875], ["O", 0.3215, 0.1762, 0.6384], ["Ta", 0.6268, 0.0335, 0.7322], ["O", 0.5741, 0.7044, 0.8649], ["O", 0.8623, 0.1683, 0.9646], ["O", 0.1703, 0.0532, 0.8303], ["O", 0.9996, 0.5038, 0.6363], ["O", 0.4696, 0.8271, 0.9074], ["Ta", 0.7194, 0.8218, 0.8286], ["Ta", 0.5335, 0.0689, 0.8353], ["Ta", 0.1862, 0.0257, 0.9354], ["O", 0.1455, 0.3043, 0.9656], ["Ta", 0.8363, 0.5659, 0.7193], ["O", 0.7205, 0.6767, 0.9105], ["Ta", 0.0078, 0.2127, 0.9337], ["O", 0.3857, 0.964, 0.8031], ["O", 0.1542, 0.3196, 0.637], ["Sn", 0.4831, 0.2858, 0.6784], ["O", 0.8122, 0.4431, 0.7928], ["Sn", 0.2004, 0.8848, 0.8262], ["O", 0.5094, 0.995, 0.6355], ["Sn", 0.838, 0.3479, 0.6584], ["O", 0.891, 0.9737, 0.809], ["O", 0.8155, 0.3878, 0.6979], ["Ta", 0.0316, 0.5145, 0.9215], ["O", 0.4808, 0.1081, 0.7508], ["Ta", 0.3131, 0.9052, 0.7588], ["O", 0.8639, 0.014, 0.9163], ["Ta", 0.349, 0.2673, 0.8259], ["Ta", 0.4393, 0.7708, 0.8679], ["O", 0.6243, 0.7139, 0.7995], ["O", 0.4313, 0.1682, 0.8454], ["O", 0.5878, 0.91, 0.8385], ["O", 0.6345, 0.1401, 0.8724], ["Ta", 0.0151, 0.5692, 0.789], ["Ta", 0.666, 0.673, 0.6638], ["O", 0.009, 0.5028, 0.9636], ["Ta", 0.3536, 0.8485, 0.9371], ["O", 0.2132, 0.244, 0.7927], ["O", 0.5277, 0.7133, 0.6832], ["Ta", 0.638, 0.295, 0.7727], ["Ta", 0.8349, 0.8461, 0.934], ["O", 0.6673, 0.3468, 0.9635], ["O", 0.833, 0.1827, 0.6375], ["O", 0.7449, 0.2144, 0.7504], ["O", 0.492, 0.9892, 0.9642], ["O", 0.826, 0.667, 0.963], ["O", 0.5553, 0.4145, 0.9041], ["O", 0.6739, 0.5428, 0.6902], ["O", 0.1791, 0.7022, 0.9167], ["O", 0.6574, 0.1788, 0.807], ["O", 0.9664, 0.5691, 0.7478], ["O", 0.4651, 0.8652, 0.7475], ["O", 0.6696, 0.3385, 0.6364], ["O", 0.0036, 0.9968, 0.9646], ["O", 0.836, 0.4895, 0.9158], ["O", 0.0169, 0.4933, 0.8761], ["O", 0.7947, 0.7115, 0.8474], ["O", 0.5177, 0.5178, 0.6372], ["Ta", 0.6717, 0.4906, 0.9373], ["O", 0.3173, 0.8127, 0.6821], ["O", 0.3364, 0.6956, 0.9637], ["Ta", 0.1056, 0.414, 0.847], ["O", 0.3158, 0.1548, 0.9655], ["O", 0.6971, 0.8358, 0.964], ["O", 0.2052, 0.3149, 0.8469], ["Ta", 0.6469, 0.5479, 0.8695], ["Ta", 0.4859, 0.8446, 0.6637], ["O", 0.3536, 0.6955, 0.6358], ["O", 0.9875, 0.1402, 0.692], ["O", 0.646, 0.8286, 0.6353], ["Ta", 0.0707, 0.0523, 0.788], ["O", 0.0174, 0.0246, 0.6358], ["O", 0.1516, 0.9315, 0.781], ["O", 0.0827, 0.453, 0.8079], ["O", 0.4812, 0.2976, 0.7941], ["O", 0.8805, 0.7629, 0.7279], ["Ta", 0.8073, 0.3175, 0.8781], ["O", 0.4896, 0.4467, 0.8445], ["O", 0.7565, 0.9613, 0.7318], ["O", 0.5305, 0.5019, 0.9631], ["O", 0.2072, 0.7151, 0.7755], ["O", 0.2806, 0.598, 0.8577], ["O", 0.1292, 0.4074, 0.9176]]}, "structure_after_r2scan": {"lattice_angstrom": [[9.228, 5.328, 0.0], [-9.228, 5.328, 0.0], [0.0, 0.0, 45.609]], "sites_fractional": [["Si", 0.9994, 0.5008, 0.6011], ["Si", 0.1637, 0.833, 0.603], ["Si", 0.0023, 0.0031, 0.6009], ["Si", 0.1641, 0.3303, 0.6022], ["Si", 0.334, 0.6695, 0.6006], ["Si", 0.3312, 0.1669, 0.6007], ["Si", 0.4987, 0.5037, 0.5996], ["Si", 0.6628, 0.8337, 0.5991], ["Si", 0.4988, 0.9984, 0.6004], ["Si", 0.6621, 0.3338, 0.6], ["Si", 0.8295, 0.6692, 0.6], ["Si", 0.8317, 0.1694, 0.6019], ["C", 0.1652, 0.668, 0.5881], ["C", 0.3312, 0.9995, 0.5882], ["C", 0.167, 0.168, 0.5865], ["C", 0.3299, 0.4994, 0.5879], ["C", 0.4985, 0.8344, 0.5855], ["C", 0.4977, 0.3347, 0.5871], ["C", 0.6639, 0.6679, 0.5857], ["C", 0.8328, 0.0023, 0.5882], ["C", 0.665, 0.1681, 0.5874], ["C", 0.8312, 0.5007, 0.5876], ["C", 0.9992, 0.8342, 0.5876], ["C", 0.9995, 0.3336, 0.5878], ["Si", 0.1662, 0.6671, 0.5462], ["Si", 0.3323, 0.9993, 0.5462], ["Si", 0.1669, 0.167, 0.5456], ["Si", 0.3322, 0.4996, 0.546], ["Si", 0.4995, 0.8334, 0.5451], ["Si", 0.4996, 0.3334, 0.5455], ["Si", 0.666, 0.6669, 0.545], ["Si", 0.8335, 0.0008, 0.5461], ["Si", 0.6666, 0.167, 0.5458], ["Si", 0.8329, 0.4999, 0.5458], ["Si", 0.0004, 0.8337, 0.546], ["Si", 0.0002, 0.3332, 0.5461], ["C", 0.1667, 0.5, 0.532], ["C", 0.3333, 0.8333, 0.532], ["C", 0.1667, 1.0, 0.532], ["C", 0.3333, 0.3333, 0.532], ["C", 0.5, 0.6667, 0.532], ["C", 0.5, 0.1667, 0.532], ["C", 0.6667, 0.5, 0.532], ["C", 0.8333, 0.8333, 0.532], ["C", 0.6667, 1.0, 0.532], ["C", 0.8333, 0.3333, 0.532], ["C", 0.0, 0.6667, 0.532], ["C", 0.0, 0.1667, 0.532], ["Si", 0.1667, 0.5, 0.4904], ["Si", 0.3333, 0.8333, 0.4904], ["Si", 0.1667, 1.0, 0.4904], ["Si", 0.3333, 0.3333, 0.4904], ["Si", 0.5, 0.6667, 0.4904], ["Si", 0.5, 0.1667, 0.4904], ["Si", 0.6667, 0.5, 0.4904], ["Si", 0.8333, 0.8333, 0.4904], ["Si", 0.6667, 1.0, 0.4904], ["Si", 0.8333, 0.3333, 0.4904], ["Si", 0.0, 0.6667, 0.4904], ["Si", 0.0, 0.1667, 0.4904], ["C", 0.1667, 0.6667, 0.4766], ["C", 0.3333, 0.0, 0.4766], ["C", 0.1667, 0.1667, 0.4766], ["C", 0.3333, 0.5, 0.4766], ["C", 0.5, 0.8333, 0.4766], ["C", 0.5, 0.3333, 0.4766], ["C", 0.6667, 0.6667, 0.4766], ["C", 0.8333, 0.0, 0.4766], ["C", 0.6667, 0.1667, 0.4766], ["C", 0.8333, 0.5, 0.4766], ["C", 0.0, 0.8333, 0.4766], ["C", 0.0, 0.3333, 0.4766], ["Si", 0.1667, 0.6667, 0.4352], ["Si", 0.3333, 0.0, 0.4352], ["Si", 0.1667, 0.1667, 0.4352], ["Si", 0.3333, 0.5, 0.4352], ["Si", 0.5, 0.8333, 0.4352], ["Si", 0.5, 0.3333, 0.4352], ["Si", 0.6667, 0.6667, 0.4352], ["Si", 0.8333, 0.0, 0.4352], ["Si", 0.6667, 0.1667, 0.4352], ["Si", 0.8333, 0.5, 0.4352], ["Si", 0.0, 0.8333, 0.4352], ["Si", 0.0, 0.3333, 0.4352], ["C", 1.0, 0.5, 0.4216], ["C", 0.1667, 0.8333, 0.4216], ["C", 0.0, 0.0, 0.4216], ["C", 0.1667, 0.3333, 0.4216], ["C", 0.3333, 0.6667, 0.4216], ["C", 0.3333, 0.1667, 0.4216], ["C", 0.5, 0.5, 0.4216], ["C", 0.6667, 0.8333, 0.4216], ["C", 0.5, 1.0, 0.4216], ["C", 0.6667, 0.3333, 0.4216], ["C", 0.8333, 0.6667, 0.4216], ["C", 0.8333, 0.1667, 0.4216], ["Si", 1.0, 0.5, 0.38], ["Si", 0.1667, 0.8333, 0.38], ["Si", 0.0, 0.0, 0.38], ["Si", 0.1667, 0.3333, 0.38], ["Si", 0.3333, 0.6667, 0.38], ["Si", 0.3333, 0.1667, 0.38], ["Si", 0.5, 0.5, 0.38], ["Si", 0.6667, 0.8333, 0.38], ["Si", 0.5, 1.0, 0.38], ["Si", 0.6667, 0.3333, 0.38], ["Si", 0.8333, 0.6667, 0.38], ["Si", 0.8333, 0.1667, 0.38], ["C", 0.1667, 0.6667, 0.3662], ["C", 0.3333, 0.0, 0.3662], ["C", 0.1667, 0.1667, 0.3662], ["C", 0.3333, 0.5, 0.3662], ["C", 0.5, 0.8333, 0.3662], ["C", 0.5, 0.3333, 0.3662], ["C", 0.6667, 0.6667, 0.3662], ["C", 0.8333, 0.0, 0.3662], ["C", 0.6667, 0.1667, 0.3662], ["C", 0.8333, 0.5, 0.3662], ["C", 0.0, 0.8333, 0.3662], ["C", 0.0, 0.3333, 0.3662], ["H", 0.1667, 0.6667, 0.3427], ["H", 0.3333, 0.0, 0.3427], ["H", 0.1667, 0.1667, 0.3427], ["H", 0.3333, 0.5, 0.3427], ["H", 0.5, 0.8333, 0.3427], ["H", 0.5, 0.3333, 0.3427], ["H", 0.6667, 0.6667, 0.3427], ["H", 0.8333, 0.0, 0.3427], ["H", 0.6667, 0.1667, 0.3427], ["H", 0.8333, 0.5, 0.3427], ["H", 0.0, 0.8333, 0.3427], ["H", 0.0, 0.3333, 0.3427], ["Si", 0.0014, 0.4984, 0.9999], ["Si", 0.1699, 0.8347, 0.0004], ["Si", 0.0003, 0.9991, 0.0011], ["Si", 0.1636, 0.3277, 0.0002], ["Si", 0.3341, 0.6679, 0.9995], ["Si", 0.331, 0.1635, 0.001], ["Si", 0.5023, 0.4982, 0.9996], ["Si", 0.6712, 0.832, 0.9998], ["Si", 0.5007, 0.9977, 1.0], ["Si", 0.666, 0.3313, 0.0], ["Si", 0.8322, 0.6645, 0.9999], ["Si", 0.8382, 0.1652, 1.0], ["C", 0.167, 0.6662, 0.0135], ["C", 0.3357, 0.9994, 0.0145], ["C", 0.166, 0.1643, 0.0148], ["C", 0.3336, 0.4986, 0.0118], ["C", 0.5032, 0.8321, 0.0133], ["C", 0.4992, 0.3309, 0.0137], ["C", 0.667, 0.6646, 0.014], ["C", 0.8344, 0.9985, 0.0144], ["C", 0.6687, 0.1654, 0.0124], ["C", 0.834, 0.4988, 0.0132], ["C", 0.0003, 0.8311, 0.0132], ["C", 0.0009, 0.3336, 0.0142], ["Si", 0.1666, 0.6666, 0.055], ["Si", 0.3338, 0.9998, 0.0554], ["Si", 0.1662, 0.1661, 0.0556], ["Si", 0.3334, 0.4998, 0.0544], ["Si", 0.5007, 0.833, 0.0548], ["Si", 0.4997, 0.3329, 0.0551], ["Si", 0.6666, 0.6662, 0.0551], ["Si", 0.8334, 0.9997, 0.0553], ["Si", 0.6669, 0.1663, 0.0547], ["Si", 0.8334, 0.4999, 0.0549], ["Si", 0.9998, 0.8326, 0.055], ["Si", 0.0, 0.3334, 0.0552], ["C", 0.1667, 0.5, 0.0689], ["C", 0.3333, 0.8333, 0.0689], ["C", 0.1667, 1.0, 0.0689], ["C", 0.3333, 0.3333, 0.0689], ["C", 0.5, 0.6667, 0.0689], ["C", 0.5, 0.1667, 0.0689], ["C", 0.6667, 0.5, 0.0689], ["C", 0.8333, 0.8333, 0.0689], ["C", 0.6667, 1.0, 0.0689], ["C", 0.8333, 0.3333, 0.0689], ["C", 0.0, 0.6667, 0.0689], ["C", 0.0, 0.1667, 0.0689], ["Si", 0.1667, 0.5, 0.1104], ["Si", 0.3333, 0.8333, 0.1104], ["Si", 0.1667, 1.0, 0.1104], ["Si", 0.3333, 0.3333, 0.1104], ["Si", 0.5, 0.6667, 0.1104], ["Si", 0.5, 0.1667, 0.1104], ["Si", 0.6667, 0.5, 0.1104], ["Si", 0.8333, 0.8333, 0.1104], ["Si", 0.6667, 1.0, 0.1104], ["Si", 0.8333, 0.3333, 0.1104], ["Si", 0.0, 0.6667, 0.1104], ["Si", 0.0, 0.1667, 0.1104], ["C", 0.1667, 0.6667, 0.1242], ["C", 0.3333, 0.0, 0.1242], ["C", 0.1667, 0.1667, 0.1242], ["C", 0.3333, 0.5, 0.1242], ["C", 0.5, 0.8333, 0.1242], ["C", 0.5, 0.3333, 0.1242], ["C", 0.6667, 0.6667, 0.1242], ["C", 0.8333, 0.0, 0.1242], ["C", 0.6667, 0.1667, 0.1242], ["C", 0.8333, 0.5, 0.1242], ["C", 0.0, 0.8333, 0.1242], ["C", 0.0, 0.3333, 0.1242], ["Si", 0.1667, 0.6667, 0.1656], ["Si", 0.3333, 0.0, 0.1656], ["Si", 0.1667, 0.1667, 0.1656], ["Si", 0.3333, 0.5, 0.1656], ["Si", 0.5, 0.8333, 0.1656], ["Si", 0.5, 0.3333, 0.1656], ["Si", 0.6667, 0.6667, 0.1656], ["Si", 0.8333, 0.0, 0.1656], ["Si", 0.6667, 0.1667, 0.1656], ["Si", 0.8333, 0.5, 0.1656], ["Si", 0.0, 0.8333, 0.1656], ["Si", 0.0, 0.3333, 0.1656], ["C", 1.0, 0.5, 0.1793], ["C", 0.1667, 0.8333, 0.1793], ["C", 0.0, 0.0, 0.1793], ["C", 0.1667, 0.3333, 0.1793], ["C", 0.3333, 0.6667, 0.1793], ["C", 0.3333, 0.1667, 0.1793], ["C", 0.5, 0.5, 0.1793], ["C", 0.6667, 0.8333, 0.1793], ["C", 0.5, 1.0, 0.1793], ["C", 0.6667, 0.3333, 0.1793], ["C", 0.8333, 0.6667, 0.1793], ["C", 0.8333, 0.1667, 0.1793], ["Si", 1.0, 0.5, 0.2208], ["Si", 0.1667, 0.8333, 0.2208], ["Si", 0.0, 0.0, 0.2208], ["Si", 0.1667, 0.3333, 0.2208], ["Si", 0.3333, 0.6667, 0.2208], ["Si", 0.3333, 0.1667, 0.2208], ["Si", 0.5, 0.5, 0.2208], ["Si", 0.6667, 0.8333, 0.2208], ["Si", 0.5, 1.0, 0.2208], ["Si", 0.6667, 0.3333, 0.2208], ["Si", 0.8333, 0.6667, 0.2208], ["Si", 0.8333, 0.1667, 0.2208], ["C", 0.1667, 0.6667, 0.2347], ["C", 0.3333, 0.0, 0.2347], ["C", 0.1667, 0.1667, 0.2347], ["C", 0.3333, 0.5, 0.2347], ["C", 0.5, 0.8333, 0.2347], ["C", 0.5, 0.3333, 0.2347], ["C", 0.6667, 0.6667, 0.2347], ["C", 0.8333, 0.0, 0.2347], ["C", 0.6667, 0.1667, 0.2347], ["C", 0.8333, 0.5, 0.2347], ["C", 0.0, 0.8333, 0.2347], ["C", 0.0, 0.3333, 0.2347], ["H", 0.1667, 0.6667, 0.2581], ["H", 0.3333, 0.0, 0.2581], ["H", 0.1667, 0.1667, 0.2581], ["H", 0.3333, 0.5, 0.2581], ["H", 0.5, 0.8333, 0.2581], ["H", 0.5, 0.3333, 0.2581], ["H", 0.6667, 0.6667, 0.2581], ["H", 0.8333, 0.0, 0.2581], ["H", 0.6667, 0.1667, 0.2581], ["H", 0.8333, 0.5, 0.2581], ["H", 0.0, 0.8333, 0.2581], ["H", 0.0, 0.3333, 0.2581], ["Ta", 0.8936, 0.9402, 0.7185], ["O", 0.8083, 0.6724, 0.6351], ["O", 0.8579, 0.2638, 0.9152], ["O", 0.1574, 0.8304, 0.639], ["O", 0.0174, 0.6704, 0.8216], ["Ta", 0.1402, 0.8165, 0.682], ["O", 0.8358, 0.8517, 0.6799], ["O", 0.1851, 0.8506, 0.9642], ["O", 0.0076, 0.8566, 0.9206], ["Ta", 0.1351, 0.1585, 0.6666], ["O", 0.3194, 0.9876, 0.9168], ["O", 0.3266, 0.8629, 0.857], ["O", 0.3179, 0.2851, 0.6863], ["O", 0.8909, 0.2379, 0.8541], ["O", 0.1284, 0.9861, 0.6855], ["O", 0.7207, 0.423, 0.8614], ["O", 0.1931, 0.8527, 0.7251], ["O", 0.1443, 0.1546, 0.9176], ["O", 0.6488, 0.4167, 0.7429], ["O", 0.0237, 0.0306, 0.7499], ["O", 0.5813, 0.0137, 0.6919], ["O", 0.967, 0.6506, 0.688], ["O", 0.3361, 0.1801, 0.637], ["Ta", 0.6008, 0.0227, 0.7324], ["O", 0.5568, 0.684, 0.8654], ["O", 0.8591, 0.1636, 0.9649], ["O", 0.1464, 0.0262, 0.8313], ["O", 0.9928, 0.4983, 0.6371], ["O", 0.4586, 0.8114, 0.9081], ["Ta", 0.6976, 0.7992, 0.8291], ["Ta", 0.5177, 0.0499, 0.8368], ["Ta", 0.1824, 0.0202, 0.9357], ["O", 0.1434, 0.3035, 0.9652], ["Ta", 0.815, 0.5483, 0.7205], ["O", 0.7135, 0.6692, 0.9109], ["Ta", 0.0029, 0.2053, 0.9343], ["O", 0.3673, 0.9346, 0.8034], ["O", 0.1598, 0.3105, 0.6381], ["Sn", 0.4898, 0.3491, 0.6618], ["O", 0.7893, 0.4253, 0.7928], ["Sn", 0.1863, 0.8646, 0.827], ["O", 0.5038, 0.9858, 0.6359], ["Sn", 0.8327, 0.3435, 0.6588], ["O", 0.8699, 0.9526, 0.8087], ["O", 0.7895, 0.3696, 0.6978], ["Ta", 0.0208, 0.5062, 0.9222], ["O", 0.4585, 0.0854, 0.7517], ["Ta", 0.2924, 0.8751, 0.7598], ["O", 0.8593, 0.0078, 0.9165], ["Ta", 0.3306, 0.2501, 0.8276], ["Ta", 0.4211, 0.7496, 0.8693], ["O", 0.5994, 0.6882, 0.8007], ["O", 0.4058, 0.1416, 0.8456], ["O", 0.5696, 0.8904, 0.8399], ["O", 0.6204, 0.1273, 0.8726], ["Ta", 0.9939, 0.5458, 0.7904], ["Ta", 0.6841, 0.6965, 0.663], ["O", 0.0046, 0.4985, 0.9638], ["Ta", 0.3459, 0.8407, 0.9381], ["O", 0.1902, 0.2219, 0.7949], ["O", 0.5389, 0.722, 0.6839], ["Ta", 0.6148, 0.2769, 0.7732], ["Ta", 0.8304, 0.8403, 0.9343], ["O", 0.6642, 0.3437, 0.964], ["O", 0.8271, 0.179, 0.6382], ["O", 0.7255, 0.2005, 0.7507], ["O", 0.487, 0.983, 0.964], ["O", 0.8209, 0.6611, 0.9631], ["O", 0.5457, 0.4054, 0.9056], ["O", 0.6474, 0.5208, 0.6851], ["O", 0.1704, 0.692, 0.9166], ["O", 0.6324, 0.1601, 0.8073], ["O", 0.9423, 0.5551, 0.7484], ["O", 0.4476, 0.8452, 0.7473], ["O", 0.6539, 0.3331, 0.6378], ["O", 0.0001, 0.9932, 0.9646], ["O", 0.8258, 0.4792, 0.9154], ["O", 0.9993, 0.4786, 0.8756], ["O", 0.7785, 0.6948, 0.8478], ["O", 0.509, 0.5107, 0.6361], ["Ta", 0.6634, 0.4857, 0.939], ["O", 0.3045, 0.7886, 0.6835], ["O", 0.331, 0.6889, 0.9639], ["Ta", 0.0863, 0.3921, 0.8486], ["O", 0.3118, 0.1497, 0.9656], ["O", 0.6945, 0.8318, 0.9643], ["O", 0.1874, 0.2928, 0.8491], ["Ta", 0.6318, 0.5324, 0.8711], ["Ta", 0.473, 0.8345, 0.6638], ["O", 0.3518, 0.6859, 0.6358], ["O", 0.994, 0.1276, 0.6946], ["O", 0.6464, 0.8212, 0.635], ["Ta", 0.0539, 0.0287, 0.7907], ["O", 0.0205, 0.0204, 0.6362], ["O", 0.1318, 0.9041, 0.7826], ["O", 0.0585, 0.4279, 0.8091], ["O", 0.4602, 0.2793, 0.7947], ["O", 0.8409, 0.74, 0.7287], ["Ta", 0.7936, 0.3066, 0.8801], ["O", 0.4724, 0.4252, 0.8458], ["O", 0.7392, 0.9524, 0.7328], ["O", 0.524, 0.4977, 0.9637], ["O", 0.1846, 0.684, 0.7754], ["O", 0.2623, 0.5765, 0.8591], ["O", 0.1158, 0.3961, 0.916]]}, "definitions": "The barrier for holes is the channel's valence edge less the insulator's, and that for electrons is the insulator's conduction edge less the channel's. By our own rule, the glass's valence edge passes over one filled level for every 20 anions, which in oxides usually puts it 0.2 to 0.7 eV under the highest, and with nitrogen can put it further. Its conduction edge passes over up to as many empty levels that are spread over fewer than ten atoms.", "run_times": ["r²SCAN and HSE06 on the channel's crystal (8 atoms): 8 s on 16 vCPUs (Intel Xeon).", "melt, quench and vibrations of the glass with PET-MAD, 6 runs (100 atoms): 911 to 2,819 s each on 4 vCPUs (AMD EPYC, Intel Xeon).", "r²SCAN relaxation of the glass in the DFT code, 6 runs (100 atoms): 251 to 577 s each on 16 vCPUs (Intel Xeon).", "levels of the glass in the DFT code, once with HSE06 and twice with dielectric-dependent PBE0, 6 runs (100 atoms): 369 to 763 s each on 16 vCPUs (Intel Xeon).", "melt and quench of the insulator on the channel with PET-MAD, 10 runs (273 atoms): 1,019 to 1,316 s each on 16 vCPUs (AMD EPYC).", "r²SCAN relaxation of the stack in the DFT code, 10 runs (369 atoms): 295 to 936 s each on 16 vCPUs (Intel Xeon)."]}